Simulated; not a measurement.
{"formula": "Y2BiF11", "space_group": "Ibam", "property": "lattice thermal conductivity", "of": {"temperature_K": 300}, "method": {"name": "harmonic phonons by finite displacements in r²SCAN", "program": "Our DFT code for the forces and phonopy 4.13 for the interpolation, with our own scripts for the force constants and sums", "known_error": "In our tests of r²SCAN, 11 of 136 crystals with a measured structure had an imaginary mode, and in 7 crystals whose lowest mode was at 20i to 73i cm⁻¹, VASP's lay within 9 cm⁻¹ of it."}, "notes": ["Wavevectors q are in the reciprocal axes of the conventional cell.", "The vibrations are calculated without spin–orbit coupling, which can shift them with such heavy atoms.", "The remaining notes are on the crystal's structure and ground state.", "The gap of a halide in r²SCAN is typically 25 to 35% too narrow, by our tests."], "caution": "Some of these results are doubtful; see the notes after them.", "values": {"conductivity_W_per_m_K": null}, "structure": {"cell": {"a": 7.938, "b": 10.213, "c": 10.694}, "sites": [["Y", "8j", 0.1362, 0.3182, 0], ["Bi", "4a", 0, 0, 0.25], ["F", "4d", 0.5, 0, 0], ["F", "8j", 0.1291, 0.7209, 0], ["F", "16k", 0.0919, 0.1637, 0.1504], ["F", "16k", 0.2049, 0.064, 0.3585]], "relaxed_in": "r²SCAN", "starting_structure": "a calculated one from the Alexandria database"}, "ground_state": {"method": "r²SCAN", "program": "our DFT code", "energy_above_hull_meV_per_atom": 73, "magnetic_order": "none"}, "notes_on_the_results": {"notes": ["No conductivity was calculated, since the Boltzmann equation needs every phonon to be real.", "There are imaginary modes at 5 of the 5 wavevectors that were calculated. The lowest calculated mode is 59i cm⁻¹ at the zone-boundary point q = (0, 0, 1). It has 99% of its kinetic energy on F, and moves the atoms mostly along c. F moves furthest. So the crystal would distort at 0 K, unless zero-point motion prevents it. Heat can make such a structure stable, which harmonic phonons can't show."]}, "run_times": {"this_property": ["Our DFT code, r²SCAN single point (28 atoms, 4×4×4 k-mesh): 37 s on 4 vCPUs (Intel Xeon).", "Our DFT code, r²SCAN single point, 107 runs: from 15 s (28 atoms, 4×4×4 k-mesh) to 52 s (56 atoms, 32 k-points) on 16 vCPUs (AMD EPYC), summing to 62 min.", "Our DFT code, r²SCAN DFPT permittivity and Born charges with their ground state (28 atoms, 45 k-points, further k-points of its own for the field's response): 34 s on 16 vCPUs (AMD EPYC).", "phonopy, phonon spectrum and thermal properties from given force constants (28 atoms): 24 s on 4 vCPUs (Intel Xeon).", "phonopy, phonon density of states from given force constants (28 atoms): 7 s on 4 vCPUs (Intel Xeon).", "Together these used 17 vCPU-hours."]}}